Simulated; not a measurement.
{"formula": "SrCu(OH)4·H2O", "space_group": "P2/c", "property": "refractive index and optical absorption", "method": {"name": "r²SCAN by independent particles, moved to HSE06's gap, without excitons, local fields, phonons or spin–orbit coupling", "program": "dft", "known_error": "We have no test on magnets, and in our tests on 54 other crystals with direct gaps over 1.2 eV, it missed the refractive index measured below the gap by 3% on average."}, "notes": ["The onsets share the error of HSE06's gap. In our tests on nine magnetic oxides of copper, HSE06's gap was always wider than the measured one, by 1.4 eV on average.", "The remaining notes are on the crystal's structure and ground state.", "r²SCAN can choose the wrong magnetic order, or give one to a crystal that really has none."], "caution": "Some of these results are doubtful; see the notes after them.", "values": {"refractive_index_at_long_wavelengths": 1.59, "electronic_permittivity": 2.52, "refractive_index_at_589_nm": 1.6, "refractive_index_at_589_nm_by_polarisation": {"nearly perpendicular to the ab plane": 1.57, "along b": 1.62, "at 7° from a": 1.63}, "birefringence_at_long_wavelengths": 0.053, "birefringence_at_589_nm": 0.06, "abbe_number": 53, "onset_of_direct_absorption_at_1_per_μm_eV": 4.36, "onset_above_band_gap_eV": 0.05, "onset_of_direct_absorption_at_10_per_μm_eV": 6.14, "direct_absorption_at_589_nm_per_μm": 0, "efficiency_of_an_ideal_solar_cell_0.5_μm_thick_by_direct_absorption_percent": 0.0}, "structure": {"cell": {"a": 5.37, "b": 6.215, "c": 7.922, "beta": 107.97}, "sites": [["Sr", "2e", 0, 0.4514, 0.25], ["Cu", "2a", 0, 0, 0], ["O", "2f", 0.5, 0.6148, 0.25], ["O", "4g", 0.154, 0.2791, 0.0031], ["O", "4g", 0.2818, 0.1539, 0.4445], ["H", "4g", 0.3418, 0.2678, 0.0313], ["H", "4g", 0.3703, 0.0477, 0.3952], ["H", "4g", 0.4329, 0.2905, 0.646]], "relaxed_in": "r²SCAN", "starting_structure": "a calculated one from the Materials Project"}, "ground_state": {"method": "r²SCAN", "program": "dft", "energy_above_hull_meV_per_atom": 8, "magnetic_order": "antiferromagnetic"}, "notes_on_the_results": {"notes": ["Every transition is moved up by 2.37 eV, which makes the least direct gap 4.31 eV, as in HSE06. That is also its band gap.", "The transition across r²SCAN's least direct gap is forbidden or nearly so: its Kane energy 2|p|²/m is under 0.01 eV. No transition at that point up to 3.0 eV higher has a mean Kane energy of 1 eV.", "Some polarisation reaches 1 per μm at 4.35 eV, and each has done so by 5.40 eV. But they don't all reach it at once until 6.81 eV.", "Up to 11 eV, the mean ε₂, smoothed, has peaks of 1.2 at 6.5 eV and 2.6 at 7.4 eV.", "The shift exceeds the gap that it corrects, so the strength of the absorption near the edge is uncertain. Where that absorption is strong, the index is uncertain too, even at long wavelengths. In a magnet one shift for all transitions is crude, and those within an ion's own shell, which colour many such crystals, are missing.", "The remaining notes are on the crystal's structure and ground state.", "Without a U, the gap in r²SCAN of a compound with moments on an open d shell can be several times too narrow."]}, "run_times": {"this_property": ["HSE06 single point with band energies (52 atoms, 18 k-points, bands at 6 k-points, spin-polarised): 89 s on 16 vCPUs (AMD EPYC).", "r²SCAN single point with independent-particle optics, 2 runs (52 atoms, 72 k-points, spin-polarised): 43 s (1 k-point for the optics, 87 empty bands) and 22 min (144 empty bands) on 16 vCPUs (AMD EPYC).", "Together these used 6.4 vCPU-hours."]}}